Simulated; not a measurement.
{"formula": "Bi2CoO6", "space_group": "P321", "property": "band gap", "method": {"name": "HSE06, without phonons or spin–orbit coupling", "program": "dft", "known_error": "In our tests HSE06 closed several narrow gaps, of up to 0.3 eV, and an optical one of 0.75 eV. A zero can also be false where the real crystal has a lower symmetry."}, "notes": ["No moments were allowed, so a gap that needs them would be missed.", "The calculation keeps the crystal's symmetry, so it could miss a gap that needs orbitals or charges to order, or atoms to pair."], "caution": "The crystal's structure or ground state is in some doubt; see the notes after the results.", "structure": {"cell": {"a": 8.824, "c": 4.921}, "sites": [["Bi", "3e", 0.3731, 0, 0], ["Bi", "3f", 0.7072, 0, 0.5], ["Co", "1a", 0, 0, 0], ["Co", "2d", "1/3", "2/3", 0.4937], ["O", "6g", 0.0863, 0.2018, 0.2187], ["O", "6g", 0.1329, 0.5973, 0.2754], ["O", "6g", 0.2268, 0.4612, 0.7127]], "relaxed_in": "r²SCAN+U (U = 2.3 eV on Co)", "starting_structure": "a calculated one from the Materials Project"}, "values": {"band_gap_eV": 0.0, "band_gap_with_spin_orbit_eV": null}, "ground_state": {"method": "r²SCAN+U", "program": "dft", "energy_above_hull_meV_per_atom": 44, "band_gap_eV": 0.0, "band_gap_with_spin_orbit_eV": 0.0, "magnetic_order": "none"}, "notes_on_the_results": {"notes": ["HSE06 with spin–orbit coupling wasn't run.", "The remaining notes are on the crystal's structure and ground state.", "The crystal comes out as a metal with its U, which suits insulators: a U favours moments, and an order of charges or orbitals that would open a gap can be missed."]}, "run_times": {"this_property": ["HSE06 single point, 2 runs (27 atoms, 45 k-points): 2.2 to 2.3 min each on 16 vCPUs (AMD EPYC)."]}}